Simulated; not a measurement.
{"material": "WIr₃ on AlAs(001)", "family": "metallic compounds on III–V and II–VI semiconductors", "design": {"semiconductor": "AlAs", "face": "(001)", "contact": "WIr3"}, "name": "WIr₃ on AlAs(001)", "semiconductor": "AlAs", "semiconductor_face": "(001)", "contact": "WIr3", "contact_structure": "relaxed from COD 1538094", "contact_space_group": "P6_3/mmc", "spin": "none, so any magnetic order is left out", "terminating_element": null, "segregated_element": null, "method": "Periodic cells of alternating semiconductor and contact, each with two interfaces and its own orientation of the contact, which takes the strain. The learned potential PET-MAD chose each cell's endings and arrangement. Our DFT code then relaxed all but the semiconductor's middle in r²SCAN (PAW, 480 eV). A barrier joins r²SCAN's Fermi level to the bulk's HSE06 band edges through the electrostatic potential in that middle, with spin–orbit coupling in the valence edge. It and the interface energy are means of the cell's two interfaces. The interface energy is against the bulk semiconductor and the strained contact, whose strain energy is the learned potential's, at the chemical potentials given, which are in the middle of any range that is left free, and against the pure element for any added atoms. That with no reservoir has each cell at the potentials that favour it least, of those that the two crystals allow. A relaxation has settled once its forces are under 0.12 eV/Å and the next step promises under 0.03 eV, or once they are under 0.35 eV/Å and two steps have gained under 0.03 eV.", "check_against_measurements": {"summary": "This method failed its comparison with measurements on such contacts. Against 47 published barriers of cleanly laid contacts on III–V crystals, nearly all pure metals and two on an antimony-covered face, it was 0.30 eV off (root mean square), and 0.19 eV too low on average. The difference between two contacts on one crystal was 0.22 eV off, which is worse than the 0.17 eV of predicting none, though the difference between two semiconductors under one metal did beat that. These compounds, the ordered alloys and interface energies are unchecked. So these values are this method's, and aren't known to be a real contact's.", "properties": {}}, "notes": ["arsenic's chemical potential is against its layers as r²SCAN relaxed them, which lie much further apart than in grey arsenic", "every interface is clean and at 0 K; the search lets the outer 3 to 4 Å of each crystal mix, which for a reactive metal can take up most or all of the contact, as that may be only 11 Å thick", "the search is short and can miss the lowest arrangement, and the barriers have no image lowering or band bending", "the k-mesh is shifted to leave out the zone's centre, so states at a band's very edge aren't sampled; a negative barrier means that the Fermi level lies in the band, and its size is rough", "VASP supplied the band edges' small steps from the k-mesh to the true extrema, and the spin–orbit shift"], "electron_barrier_eV": 0.8, "hole_barrier_eV": 1.19, "hse06_band_gap_eV": 1.99, "interface_energy_J_per_m2": 0.9, "interface_energy_with_no_reservoir_J_per_m2": 1.58, "values_are": "means over the cells", "cells_without_a_result": 0, "barrier_standard_error_eV": 0.1, "barrier_standard_error_is": "from the 0.14 eV by which such a contact's cells usually scatter", "chemical_potentials_against_the_elements_eV": {"Al": -0.63, "As": -0.63, "W": -0.73, "Ir": -0.24}, "cells": [{"contact_face": "(10-10)", "contact_strains_percent": [3.0, -3.2], "area_angstrom2": 96.7, "formula": "Al56As49Ir64W17", "electron_barrier_eV": 0.82, "hole_barrier_eV": 1.17, "interface_energy_J_per_m2": 0.88, "rough_electron_barriers_at_the_semiconductors_upper_and_lower_faces_from_the_field_in_its_middle_eV": [0.71, 0.94], "k_mesh": [6, 2, 1], "largest_force_eV_per_angstrom": 0.115, "relaxation_settled": true, "thickest_mixed_layer_angstrom": 0.4, "contact_atoms": 81, "contact_atoms_over_3.6_angstrom_from_the_semiconductors": 34, "structure_from_the_learned_potential": {"lattice_angstrom": [[4.014, 4.014, 0.0], [-12.041, 12.041, 0.0], [-5.75, 5.897, 36.013]], "species": ["Ir", "Ir", "Ir", "Ir", "W", "W", "W", "W", "Ir", "Ir", "Ir", "Ir", "Ir", "Ir", "Ir", "Ir", "Ir", "Ir", "Ir", "Ir", "Ir", "Ir", "Ir", "Ir", "As", "Al", "Al", "Al", "Al", "Al", "Al", "Al", "As", "As", "As", "As", "As", "As", "Al", "Al", "Al", "Al", "Al", "Al", "As", "As", "As", "As", "As", "As", "Al", "Al", "Al", "Al", "Al", "Al", "As", "As", "As", "As", "As", "As", "Al", "Al", "Al", "Al", "Al", "Al", "As", "As", "As", "As", "As", "As", "Al", "Al", "Al", "Al", "Al", "Al", "As", "As", "As", "As", "As", "As", "Al", "Al", "Al", "Al", "Al", "Al", "As", "As", "As", "As", "As", "As", "Al", "Al", "Al", "Al", "Al", "Al", "As", "As", "As", "As", "As", "As", "Al", "Al", "Al", "Al", "Al", "Al", "As", "As", "As", "As", "As", "As", "W", "Al", "Al", "Al", "Al", "Al", "Al", "Al", "Ir", "Ir", "Ir", "Ir", "Ir", "Ir", "Ir", "Ir", "Ir", "Ir", "Ir", "Ir", "Ir", "Ir", "Ir", "Ir", "W", "W", "W", "W", "Ir", "Ir", "Ir", "Ir", "W", "W", "W", "W", "Ir", "Ir", "Ir", "Ir", "Ir", "Ir", "Ir", "Ir", "Ir", "Ir", "Ir", "Ir", "Ir", "Ir", "Ir", "Ir", "Ir", "Ir", "Ir", "Ir", "Ir", "Ir", "Ir", "Ir", "W", "W", "W", "W"], "cartesian_positions_angstrom": [[-1.137, 8.959, -13.406], [1.894, 5.977, -13.401], [-4.121, 11.993, -13.369], [-7.126, 15.025, -13.377], [-3.145, 6.96, -13.381], [-9.13, 13.014, -13.358], [-0.111, 3.975, -13.371], [-6.133, 9.987, -13.318], [-6.609, 12.495, -12.695], [0.381, 1.482, -12.71], [-0.629, 6.452, -12.711], [-2.609, 4.46, -12.706], [-5.651, 7.465, -12.688], [2.378, 3.478, -12.684], [-8.636, 10.472, -12.657], [-3.63, 9.497, -12.665], [-4.14, 5.953, -11.057], [-8.138, 13.972, -11.041], [-10.196, 12.011, -10.944], [0.915, 5.024, -10.938], [-2.102, 7.962, -10.936], [-1.081, 2.99, -10.911], [-5.119, 11.017, -10.862], [-7.117, 8.984, -10.857], [0.341, 7.443, -10.606], [3.424, 4.503, -10.532], [-4.586, 8.419, -10.525], [-7.666, 11.539, -10.504], [-5.633, 13.527, -10.432], [1.407, 2.414, -10.428], [-2.624, 10.471, -10.426], [-1.671, 5.537, -10.413], [1.897, 3.976, -8.586], [-10.013, 11.38, -8.553], [-1.761, 4.029, -8.518], [-2.113, 8.683, -8.538], [-5.872, 11.252, -8.466], [-6.242, 8.755, -8.467], [-3.982, 4.104, -7.278], [-8.036, 11.944, -7.21], [-12.026, 11.961, -7.2], [-4.054, 8.111, -7.17], [-4.05, 12.029, -6.954], [0.069, 4.045, -6.962], [-8.048, 10.051, -5.63], [-8.037, 13.976, -5.749], [-4.013, 6.07, -5.756], [-4.007, 10.013, -5.616], [0.024, 1.936, -5.702], [-0.003, 6.131, -5.7], [-6.021, 6.021, -4.257], [-6.021, 10.034, -4.257], [-2.007, 2.007, -4.257], [-2.007, 6.021, -4.257], [-10.034, 10.034, -4.257], [2.007, 2.007, -4.257], [-6.021, 8.028, -2.838], [-6.021, 12.041, -2.838], [-2.007, 4.014, -2.838], [-2.007, 8.028, -2.838], [-10.034, 12.041, -2.838], [2.007, 4.014, -2.838], [-4.014, 4.014, -1.419], [-4.014, 8.028, -1.419], [0.0, 0.0, -1.419], [0.0, 4.014, -1.419], [-8.028, 8.028, -1.419], [-8.028, 12.041, -1.419], [-4.014, 6.021, 0.0], [-4.014, 10.034, 0.0], [0.0, 2.007, 0.0], [0.0, 6.021, 0.0], [-8.028, 10.034, 0.0], [-8.028, 14.048, 0.0], [-2.007, 2.007, 1.419], [-2.007, 6.021, 1.419], [-10.034, 10.034, 1.419], [2.007, 2.007, 1.419], [-6.021, 6.021, 1.419], [-6.021, 10.034, 1.419], [-2.007, 4.014, 2.838], [-2.007, 8.028, 2.838], [-10.034, 12.041, 2.838], [2.007, 4.014, 2.838], [-6.021, 8.028, 2.838], [-6.021, 12.041, 2.838], [0.0, 0.0, 4.257], [0.0, 4.014, 4.257], [-8.028, 8.028, 4.257], [-8.028, 12.041, 4.257], [-4.014, 4.014, 4.257], [-4.014, 8.028, 4.257], [-0.005, 2.001, 5.684], [0.006, 6.026, 5.675], [-8.026, 10.037, 5.685], [-8.014, 14.042, 5.696], [-4.008, 6.022, 5.694], [-4.026, 10.033, 5.69], [-2.014, 10.033, 7.086], [-10.036, 14.042, 7.085], [-6.032, 10.048, 7.101], [-1.987, 6.007, 7.095], [-2.013, 2.023, 7.097], [-6.003, 14.033, 7.109], [1.944, 4.015, 8.496], [-1.98, 8.024, 8.51], [-10.024, 12.027, 8.526], [-6.091, 8.039, 8.522], [-1.958, 4.019, 8.556], [-5.984, 12.032, 8.588], [-4.045, 8.005, 9.828], [3.957, 4.026, 9.846], [-3.977, 4.029, 9.94], [-8.021, 12.064, 9.952], [0.023, 3.993, 10.058], [-4.007, 12.003, 10.062], [-4.056, 6.092, 11.319], [-8.09, 14.138, 11.333], [0.175, 6.064, 11.376], [0.011, 1.889, 11.401], [-3.904, 9.882, 11.414], [-7.815, 10.052, 11.419], [-3.905, 11.902, 13.005], [2.144, 5.864, 13.153], [-5.864, 9.862, 13.146], [-2.759, 6.826, 13.262], [0.14, 3.855, 13.304], [-10.862, 10.872, 13.316], [-8.963, 12.892, 13.31], [-0.852, 8.851, 13.354], [-5.38, 7.374, 13.731], [-0.333, 6.395, 13.744], [0.632, 1.312, 13.746], [2.613, 3.353, 13.766], [-3.323, 9.323, 13.749], [-8.418, 10.432, 13.756], [-6.36, 12.341, 13.798], [-2.298, 4.336, 13.858], [-6.888, 8.835, 15.39], [-4.83, 10.878, 15.411], [1.175, 4.86, 15.479], [-7.876, 13.858, 15.48], [-3.855, 5.873, 15.49], [-0.85, 2.813, 15.507], [-1.858, 7.846, 15.525], [-9.891, 11.877, 15.526], [1.67, 2.353, 16.154], [-4.384, 8.37, 16.144], [-1.35, 5.337, 16.181], [-7.353, 11.348, 16.165], [-2.358, 10.358, 16.175], [3.667, 4.335, 16.194], [0.652, 7.348, 16.202], [-9.36, 9.367, 16.178], [-0.844, 8.863, 17.813], [-3.853, 11.868, 17.77], [-6.876, 14.871, 17.81], [2.159, 5.844, 17.821], [-2.856, 6.85, 17.844], [-5.864, 9.858, 17.815], [-8.875, 12.871, 17.836], [0.16, 3.842, 17.834], [-5.37, 7.35, 18.594], [-8.382, 10.346, 18.584], [0.646, 1.323, 18.599], [-2.354, 4.339, 18.614], [-3.348, 9.372, 18.587], [-6.357, 12.37, 18.59], [2.664, 3.34, 18.612], [-0.337, 6.356, 18.613], [-1.839, 7.866, 20.213], [-4.852, 10.872, 20.203], [-7.871, 13.874, 20.207], [1.163, 4.851, 20.228], [-3.864, 5.843, 20.217], [-6.878, 8.845, 20.205], [-9.894, 11.853, 20.204], [-0.853, 2.83, 20.224], [-4.352, 8.362, 20.967], [-7.378, 11.356, 20.952], [1.656, 2.334, 20.99], [-1.347, 5.345, 20.997], [-2.348, 10.367, 21.004], [-5.368, 13.366, 20.988], [3.658, 4.338, 21.005], [0.665, 7.362, 21.017]]}, "structure_relaxed_in_r2scan": {"lattice_angstrom": [[4.014, 4.014, 0.0], [-12.041, 12.041, 0.0], [-5.751, 5.882, 35.927]], "species": ["Ir", "Ir", "Ir", "Ir", "W", "W", "W", "W", "Ir", "Ir", "Ir", "Ir", "Ir", "Ir", "Ir", "Ir", "Ir", "Ir", "Ir", "Ir", "Ir", "Ir", "Ir", "Ir", "As", "Al", "Al", "Al", "Al", "Al", "Al", "Al", "As", "As", "As", "As", "As", "As", "Al", "Al", "Al", "Al", "Al", "Al", "As", "As", "As", "As", "As", "As", "Al", "Al", "Al", "Al", "Al", "Al", "As", "As", "As", "As", "As", "As", "Al", "Al", "Al", "Al", "Al", "Al", "As", "As", "As", "As", "As", "As", "Al", "Al", "Al", "Al", "Al", "Al", "As", "As", "As", "As", "As", "As", "Al", "Al", "Al", "Al", "Al", "Al", "As", "As", "As", "As", "As", "As", "Al", "Al", "Al", "Al", "Al", "Al", "As", "As", "As", "As", "As", "As", "Al", "Al", "Al", "Al", "Al", "Al", "As", "As", "As", "As", "As", "As", "W", "Al", "Al", "Al", "Al", "Al", "Al", "Al", "Ir", "Ir", "Ir", "Ir", "Ir", "Ir", "Ir", "Ir", "Ir", "Ir", "Ir", "Ir", "Ir", "Ir", "Ir", "Ir", "W", "W", "W", "W", "Ir", "Ir", "Ir", "Ir", "W", "W", "W", "W", "Ir", "Ir", "Ir", "Ir", "Ir", "Ir", "Ir", "Ir", "Ir", "Ir", "Ir", "Ir", "Ir", "Ir", "Ir", "Ir", "Ir", "Ir", "Ir", "Ir", "Ir", "Ir", "Ir", "Ir", "W", "W", "W", "W"], "cartesian_positions_angstrom": [[-1.133, 8.986, -13.352], [1.901, 5.982, -13.348], [-4.129, 12.009, -13.305], [-7.138, 15.018, -13.327], [-3.148, 6.971, -13.324], [-9.133, 13.029, -13.3], [-0.106, 3.981, -13.303], [-6.136, 10.0, -13.268], [-6.615, 12.52, -12.657], [0.379, 1.486, -12.682], [-0.608, 6.48, -12.667], [-2.62, 4.464, -12.675], [-5.653, 7.471, -12.67], [2.39, 3.49, -12.652], [-8.644, 10.485, -12.649], [-3.626, 9.515, -12.663], [-4.15, 5.974, -11.058], [-8.129, 13.995, -11.026], [-10.186, 12.018, -10.941], [0.877, 5.02, -10.96], [-2.107, 7.993, -10.952], [-1.071, 2.995, -10.912], [-5.11, 10.996, -10.888], [-7.129, 9.015, -10.875], [0.364, 7.449, -10.546], [3.415, 4.527, -10.522], [-4.583, 8.433, -10.513], [-7.672, 11.541, -10.496], [-5.618, 13.526, -10.427], [1.401, 2.402, -10.388], [-2.633, 10.491, -10.422], [-1.663, 5.579, -10.348], [1.918, 3.942, -8.553], [-10.046, 11.329, -8.53], [-1.766, 4.052, -8.489], [-2.082, 8.727, -8.523], [-5.882, 11.253, -8.452], [-6.239, 8.772, -8.447], [-3.978, 4.083, -7.287], [-8.054, 11.932, -7.213], [-12.03, 11.956, -7.193], [-4.041, 8.1, -7.193], [-4.049, 12.024, -6.956], [0.079, 4.03, -6.957], [-8.044, 10.047, -5.623], [-8.04, 13.969, -5.738], [-4.013, 6.057, -5.754], [-4.011, 10.001, -5.616], [0.021, 1.93, -5.694], [0.002, 6.12, -5.697], [-6.021, 6.021, -4.257], [-6.021, 10.034, -4.257], [-2.007, 2.007, -4.257], [-2.007, 6.021, -4.257], [-10.034, 10.034, -4.257], [2.007, 2.007, -4.257], [-6.021, 8.028, -2.838], [-6.021, 12.041, -2.838], [-2.007, 4.014, -2.838], [-2.007, 8.028, -2.838], [-10.034, 12.041, -2.838], [2.007, 4.014, -2.838], [-4.014, 4.014, -1.419], [-4.014, 8.028, -1.419], [0.0, 0.0, -1.419], [0.0, 4.014, -1.419], [-8.028, 8.028, -1.419], [-8.028, 12.041, -1.419], [-4.014, 6.021, 0.0], [-4.014, 10.034, 0.0], [0.0, 2.007, 0.0], [0.0, 6.021, 0.0], [-8.028, 10.034, 0.0], [-8.028, 14.048, 0.0], [-2.007, 2.007, 1.419], [-2.007, 6.021, 1.419], [-10.034, 10.034, 1.419], [2.007, 2.007, 1.419], [-6.021, 6.021, 1.419], [-6.021, 10.034, 1.419], [-2.007, 4.014, 2.838], [-2.007, 8.028, 2.838], [-10.034, 12.041, 2.838], [2.007, 4.014, 2.838], [-6.021, 8.028, 2.838], [-6.021, 12.041, 2.838], [0.0, 0.0, 4.257], [0.0, 4.014, 4.257], [-8.028, 8.028, 4.257], [-8.028, 12.041, 4.257], [-4.014, 4.014, 4.257], [-4.014, 8.028, 4.257], [-0.01, 2.001, 5.685], [0.009, 6.028, 5.677], [-8.036, 10.036, 5.673], [-8.022, 14.043, 5.689], [-4.002, 6.022, 5.688], [-4.017, 10.033, 5.678], [-2.006, 10.03, 7.09], [-10.04, 14.035, 7.096], [-6.034, 10.047, 7.081], [-1.984, 6.017, 7.107], [-2.015, 2.024, 7.121], [-6.013, 14.038, 7.112], [1.944, 4.003, 8.506], [-1.985, 8.033, 8.524], [-10.028, 12.024, 8.537], [-6.074, 8.045, 8.494], [-1.965, 4.033, 8.566], [-6.004, 12.022, 8.55], [-4.053, 8.036, 9.838], [3.955, 3.983, 9.869], [-3.984, 4.081, 9.97], [-8.013, 12.032, 9.953], [0.02, 3.991, 10.074], [-4.012, 12.0, 9.998], [-4.11, 6.146, 11.339], [-8.038, 14.077, 11.319], [0.223, 6.091, 11.371], [-0.053, 1.87, 11.402], [-3.874, 9.944, 11.39], [-7.804, 9.99, 11.4], [-3.884, 11.907, 12.989], [2.146, 5.853, 13.208], [-5.853, 9.868, 13.132], [-2.768, 6.836, 13.274], [0.147, 3.846, 13.342], [-10.872, 10.876, 13.326], [-8.951, 12.886, 13.319], [-0.838, 8.854, 13.386], [-5.39, 7.4, 13.764], [-0.333, 6.386, 13.747], [0.638, 1.304, 13.764], [2.593, 3.357, 13.82], [-3.32, 9.32, 13.77], [-8.419, 10.423, 13.771], [-6.351, 12.328, 13.834], [-2.298, 4.339, 13.885], [-6.894, 8.826, 15.425], [-4.817, 10.891, 15.432], [1.161, 4.864, 15.522], [-7.866, 13.868, 15.483], [-3.863, 5.874, 15.492], [-0.849, 2.813, 15.526], [-1.852, 7.858, 15.525], [-9.886, 11.864, 15.525], [1.666, 2.341, 16.145], [-4.373, 8.368, 16.119], [-1.362, 5.334, 16.161], [-7.353, 11.36, 16.133], [-2.351, 10.365, 16.179], [3.659, 4.331, 16.17], [0.67, 7.373, 16.186], [-9.375, 9.356, 16.182], [-0.84, 8.864, 17.809], [-3.854, 11.868, 17.777], [-6.878, 14.873, 17.804], [2.162, 5.85, 17.817], [-2.85, 6.854, 17.849], [-5.862, 9.862, 17.81], [-8.876, 12.871, 17.837], [0.156, 3.843, 17.85], [-5.371, 7.349, 18.574], [-8.383, 10.346, 18.561], [0.638, 1.32, 18.577], [-2.36, 4.336, 18.598], [-3.35, 9.373, 18.566], [-6.354, 12.376, 18.572], [2.675, 3.349, 18.583], [-0.328, 6.366, 18.587], [-1.834, 7.871, 20.187], [-4.846, 10.876, 20.182], [-7.869, 13.878, 20.178], [1.169, 4.857, 20.202], [-3.87, 5.835, 20.194], [-6.884, 8.848, 20.179], [-9.893, 11.856, 20.179], [-0.859, 2.823, 20.204], [-4.358, 8.36, 20.912], [-7.369, 11.362, 20.918], [1.655, 2.336, 20.93], [-1.349, 5.344, 20.938], [-2.351, 10.363, 20.964], [-5.368, 13.37, 20.956], [3.658, 4.34, 20.964], [0.661, 7.353, 20.98]]}}, {"contact_face": "(10-10)", "contact_strains_percent": [4.6, -4.6], "area_angstrom2": 96.7, "formula": "Al51As43Ir64W16", "electron_barrier_eV": 0.78, "hole_barrier_eV": 1.21, "interface_energy_J_per_m2": 0.92, "rough_electron_barriers_at_the_semiconductors_upper_and_lower_faces_from_the_field_in_its_middle_eV": [0.66, 0.91], "k_mesh": [4, 4, 1], "largest_force_eV_per_angstrom": 0.109, "relaxation_settled": true, "thickest_mixed_layer_angstrom": 0.1, "contact_atoms": 80, "contact_atoms_over_3.6_angstrom_from_the_semiconductors": 43, "structure_from_the_learned_potential": {"lattice_angstrom": [[4.014, 8.028, 0.0], [-8.028, 8.028, 0.0], [-2.307, 3.339, 33.101]], "species": ["Ir", "Ir", "Ir", "Ir", "W", "W", "W", "W", "Ir", "Ir", "Ir", "Ir", "Ir", "Ir", "Ir", "Ir", "Ir", "Ir", "Ir", "Ir", "Ir", "Ir", "Ir", "Al", "Al", "Al", "Al", "Al", "Al", "Al", "Al", "Ir", "As", "As", "As", "As", "As", "As", "Al", "Al", "Al", "Al", "Al", "Al", "As", "As", "As", "As", "As", "As", "Al", "Al", "Al", "Al", "Al", "Al", "As", "As", "As", "As", "As", "As", "Al", "Al", "Al", "Al", "Al", "Al", "As", "As", "As", "As", "As", "As", "Al", "Al", "Al", "Al", "Al", "Al", "As", "As", "As", "As", "As", "As", "Al", "Al", "Al", "Al", "Al", "Al", "As", "As", "As", "As", "As", "As", "Al", "Al", "Al", "Al", "Al", "Al", "As", "As", "As", "As", "As", "As", "As", "Al", "Ir", "Al", "Al", "Al", "Al", "Al", "Al", "Ir", "Ir", "Ir", "Ir", "Ir", "Ir", "Ir", "Ir", "Ir", "Ir", "Ir", "Ir", "Ir", "Ir", "Ir", "W", "W", "W", "W", "Ir", "Ir", "Ir", "Ir", "W", "W", "W", "W", "Ir", "Ir", "Ir", "Ir", "Ir", "Ir", "Ir", "Ir", "Ir", "Ir", "Ir", "Ir", "Ir", "Ir", "Ir", "Ir", "Ir", "Ir", "Ir", "Ir", "Ir", "Ir", "Ir", "Ir", "W", "W", "W", "W"], "cartesian_positions_angstrom": [[-4.596, 9.441, -13.355], [-1.614, 3.432, -13.359], [-2.598, 13.486, -13.342], [0.405, 7.452, -13.327], [0.89, 2.442, -13.334], [-4.117, 4.435, -13.309], [-2.112, 8.446, -13.3], [2.912, 6.429, -13.298], [0.155, 9.96, -12.636], [0.647, 4.949, -12.632], [-4.367, 6.941, -12.627], [-2.38, 10.951, -12.607], [2.639, 8.936, -12.614], [-4.918, 11.899, -12.58], [-6.823, 8.034, -12.575], [-1.862, 5.944, -12.57], [-3.88, 13.976, -11.034], [-0.287, 2.907, -11.043], [-0.867, 8.019, -10.965], [-2.82, 3.818, -10.951], [-3.374, 8.95, -10.956], [-1.362, 12.997, -10.924], [1.608, 6.974, -10.909], [-5.656, 7.361, -10.463], [1.974, 4.621, -10.447], [-0.562, 5.502, -10.429], [-3.649, 11.42, -10.416], [-0.114, 0.416, -10.41], [-3.205, 6.277, -10.378], [-1.104, 10.472, -10.383], [1.419, 9.488, -10.372], [-5.885, 9.981, -10.352], [-2.19, 8.012, -8.771], [-1.964, 4.24, -8.621], [-1.832, 12.106, -8.587], [1.898, 7.875, -8.559], [-6.07, 8.41, -8.368], [-5.946, 11.543, -8.361], [-0.132, 8.022, -7.176], [-3.882, 12.026, -7.142], [-0.016, 3.914, -7.142], [3.902, 8.024, -7.101], [-3.915, 4.071, -7.079], [-4.014, 8.101, -7.074], [-0.048, 1.978, -5.652], [-0.018, 5.992, -5.745], [-0.0, 10.034, -5.725], [-4.014, 6.069, -5.677], [-3.958, 10.071, -5.648], [-4.007, 14.031, -5.717], [-2.007, 14.048, -4.257], [-6.021, 10.034, -4.257], [2.007, 6.021, -4.257], [-2.007, 2.007, -4.257], [-2.007, 6.021, -4.257], [-2.007, 10.034, -4.257], [-6.021, 8.028, -2.838], [2.007, 4.014, -2.838], [2.007, 8.028, -2.838], [-2.007, 4.014, -2.838], [-2.007, 8.028, -2.838], [-2.007, 12.041, -2.838], [-4.014, 4.014, -1.419], [-4.014, 8.028, -1.419], [-4.014, 12.041, -1.419], [0.0, 0.0, -1.419], [0.0, 4.014, -1.419], [0.0, 8.028, -1.419], [-4.014, 6.021, 0.0], [-4.014, 10.034, 0.0], [-4.014, 14.048, 0.0], [0.0, 2.007, 0.0], [0.0, 6.021, 0.0], [0.0, 10.034, 0.0], [2.007, 10.034, 1.419], [-2.007, 6.021, 1.419], [-2.007, 10.034, 1.419], [-6.021, 6.021, 1.419], [-6.021, 10.034, 1.419], [2.007, 6.021, 1.419], [-2.007, 4.014, 2.838], [-2.007, 8.028, 2.838], [-2.007, 12.041, 2.838], [-6.021, 8.028, 2.838], [2.007, 4.014, 2.838], [2.007, 8.028, 2.838], [0.0, 0.0, 4.257], [0.0, 4.014, 4.257], [0.0, 8.028, 4.257], [-4.014, 4.014, 4.257], [-4.014, 8.028, 4.257], [-4.014, 12.041, 4.257], [-0.038, 1.98, 5.747], [0.016, 6.024, 5.675], [-0.06, 10.028, 5.701], [-3.983, 6.028, 5.733], [-3.989, 10.036, 5.708], [-4.006, 14.062, 5.622], [-2.054, 13.89, 7.059], [2.038, 6.183, 7.047], [-6.007, 10.17, 7.089], [1.912, 10.012, 7.138], [-1.926, 5.956, 7.161], [-2.029, 9.896, 7.208], [-5.736, 12.223, 8.344], [-1.437, 12.021, 8.582], [-2.357, 7.859, 8.609], [1.77, 8.07, 8.635], [-1.934, 3.934, 8.65], [-2.908, 14.78, 9.257], [-5.835, 8.934, 9.261], [-4.059, 6.831, 10.361], [-3.674, 4.23, 10.366], [-1.346, 5.884, 10.39], [1.053, 4.719, 10.402], [-4.381, 11.851, 10.398], [-0.682, 0.861, 10.411], [0.572, 9.692, 10.446], [-2.009, 10.661, 10.509], [-2.128, 13.21, 10.9], [0.88, 7.183, 10.927], [-1.161, 3.333, 10.948], [-1.64, 8.309, 10.966], [-4.178, 9.346, 11.016], [-4.599, 14.357, 11.02], [-6.678, 10.308, 11.035], [-2.731, 6.171, 12.498], [1.882, 9.299, 12.581], [-0.623, 10.316, 12.608], [-5.666, 12.3, 12.602], [-5.188, 7.262, 12.605], [-7.66, 8.294, 12.64], [-0.126, 5.309, 12.642], [-3.134, 11.303, 12.671], [-3.399, 13.823, 13.308], [-0.383, 7.8, 13.317], [-5.429, 9.769, 13.332], [-2.419, 3.754, 13.324], [-2.894, 8.74, 13.34], [2.107, 6.783, 13.355], [0.083, 2.789, 13.369], [-0.919, 12.792, 13.376], [-3.922, 6.773, 14.901], [-1.913, 10.775, 14.962], [1.106, 4.772, 14.955], [3.12, 8.785, 14.937], [-6.42, 7.781, 14.988], [-4.427, 11.792, 14.992], [-1.423, 5.778, 14.949], [0.608, 9.782, 14.971], [-4.175, 9.268, 15.76], [-2.171, 13.282, 15.764], [0.843, 7.27, 15.77], [-1.18, 3.257, 15.756], [-1.639, 8.288, 15.769], [-3.648, 4.281, 15.769], [-4.655, 14.317, 15.771], [-6.662, 10.303, 15.78], [-5.172, 7.264, 17.33], [-3.173, 11.277, 17.339], [-0.167, 5.261, 17.32], [1.846, 9.275, 17.346], [-2.642, 6.282, 17.352], [-0.637, 10.293, 17.344], [-5.661, 12.307, 17.354], [-7.666, 8.296, 17.344], [-0.396, 7.776, 18.136], [-2.409, 3.759, 18.137], [-3.409, 13.802, 18.13], [-5.414, 9.779, 18.138], [-2.915, 8.783, 18.159], [-0.91, 12.788, 18.153], [2.11, 6.783, 18.16], [0.098, 2.77, 18.162]]}, "structure_relaxed_in_r2scan": {"lattice_angstrom": [[4.014, 8.028, 0.0], [-8.028, 8.028, 0.0], [-2.304, 3.33, 33.063]], "species": ["Ir", "Ir", "Ir", "Ir", "W", "W", "W", "W", "Ir", "Ir", "Ir", "Ir", "Ir", "Ir", "Ir", "Ir", "Ir", "Ir", "Ir", "Ir", "Ir", "Ir", "Ir", "Al", "Al", "Al", "Al", "Al", "Al", "Al", "Al", "Ir", "As", "As", "As", "As", "As", "As", "Al", "Al", "Al", "Al", "Al", "Al", "As", "As", "As", "As", "As", "As", "Al", "Al", "Al", "Al", "Al", "Al", "As", "As", "As", "As", "As", "As", "Al", "Al", "Al", "Al", "Al", "Al", "As", "As", "As", "As", "As", "As", "Al", "Al", "Al", "Al", "Al", "Al", "As", "As", "As", "As", "As", "As", "Al", "Al", "Al", "Al", "Al", "Al", "As", "As", "As", "As", "As", "As", "Al", "Al", "Al", "Al", "Al", "Al", "As", "As", "As", "As", "As", "As", "As", "Al", "Ir", "Al", "Al", "Al", "Al", "Al", "Al", "Ir", "Ir", "Ir", "Ir", "Ir", "Ir", "Ir", "Ir", "Ir", "Ir", "Ir", "Ir", "Ir", "Ir", "Ir", "W", "W", "W", "W", "Ir", "Ir", "Ir", "Ir", "W", "W", "W", "W", "Ir", "Ir", "Ir", "Ir", "Ir", "Ir", "Ir", "Ir", "Ir", "Ir", "Ir", "Ir", "Ir", "Ir", "Ir", "Ir", "Ir", "Ir", "Ir", "Ir", "Ir", "Ir", "Ir", "Ir", "W", "W", "W", "W"], "cartesian_positions_angstrom": [[-4.577, 9.457, -13.354], [-1.601, 3.429, -13.351], [-2.607, 13.505, -13.333], [0.392, 7.45, -13.312], [0.89, 2.437, -13.315], [-4.111, 4.441, -13.285], [-2.112, 8.455, -13.25], [2.919, 6.429, -13.279], [0.168, 9.977, -12.625], [0.624, 4.926, -12.606], [-4.377, 6.944, -12.604], [-2.385, 10.961, -12.624], [2.635, 8.925, -12.612], [-4.909, 11.916, -12.562], [-6.825, 8.046, -12.552], [-1.855, 5.961, -12.592], [-3.871, 13.987, -11.034], [-0.31, 2.856, -11.03], [-0.863, 8.023, -10.948], [-2.822, 3.842, -10.961], [-3.367, 9.021, -10.948], [-1.343, 12.999, -10.95], [1.608, 6.953, -10.909], [-5.642, 7.363, -10.445], [1.972, 4.617, -10.414], [-0.565, 5.495, -10.436], [-3.624, 11.453, -10.427], [-0.118, 0.412, -10.386], [-3.205, 6.281, -10.368], [-1.106, 10.468, -10.375], [1.413, 9.497, -10.37], [-5.889, 10.006, -10.328], [-2.255, 7.964, -8.782], [-1.921, 4.232, -8.618], [-1.826, 12.047, -8.567], [1.886, 7.886, -8.543], [-6.089, 8.421, -8.351], [-5.917, 11.565, -8.314], [-0.162, 8.036, -7.199], [-3.854, 12.008, -7.118], [0.001, 3.92, -7.133], [3.887, 8.037, -7.101], [-3.893, 4.061, -7.104], [-4.036, 8.072, -7.071], [-0.045, 1.979, -5.638], [-0.02, 6.004, -5.74], [-0.002, 10.035, -5.719], [-4.012, 6.05, -5.671], [-3.962, 10.048, -5.636], [-4.005, 14.035, -5.711], [-2.007, 14.048, -4.257], [-6.021, 10.034, -4.257], [2.007, 6.021, -4.257], [-2.007, 2.007, -4.257], [-2.007, 6.021, -4.257], [-2.007, 10.034, -4.257], [-6.021, 8.028, -2.838], [2.007, 4.014, -2.838], [2.007, 8.028, -2.838], [-2.007, 4.014, -2.838], [-2.007, 8.028, -2.838], [-2.007, 12.041, -2.838], [-4.014, 4.014, -1.419], [-4.014, 8.028, -1.419], [-4.014, 12.041, -1.419], [0.0, 0.0, -1.419], [0.0, 4.014, -1.419], [0.0, 8.028, -1.419], [-4.014, 6.021, 0.0], [-4.014, 10.034, 0.0], [-4.014, 14.048, 0.0], [0.0, 2.007, 0.0], [0.0, 6.021, 0.0], [0.0, 10.034, 0.0], [2.007, 10.034, 1.419], [-2.007, 6.021, 1.419], [-2.007, 10.034, 1.419], [-6.021, 6.021, 1.419], [-6.021, 10.034, 1.419], [2.007, 6.021, 1.419], [-2.007, 4.014, 2.838], [-2.007, 8.028, 2.838], [-2.007, 12.041, 2.838], [-6.021, 8.028, 2.838], [2.007, 4.014, 2.838], [2.007, 8.028, 2.838], [0.0, 0.0, 4.257], [0.0, 4.014, 4.257], [0.0, 8.028, 4.257], [-4.014, 4.014, 4.257], [-4.014, 8.028, 4.257], [-4.014, 12.041, 4.257], [-0.052, 1.987, 5.733], [0.018, 6.024, 5.666], [-0.075, 10.031, 5.692], [-3.983, 6.022, 5.734], [-3.989, 10.041, 5.7], [-4.004, 14.06, 5.62], [-2.052, 13.891, 7.068], [2.032, 6.193, 7.054], [-6.016, 10.178, 7.068], [1.896, 10.024, 7.13], [-1.915, 5.955, 7.17], [-2.034, 9.912, 7.242], [-5.718, 12.219, 8.31], [-1.392, 12.035, 8.613], [-2.422, 7.854, 8.565], [1.756, 8.098, 8.604], [-1.916, 3.926, 8.651], [-2.911, 14.812, 9.24], [-5.845, 8.962, 9.241], [-4.007, 6.846, 10.365], [-3.628, 4.238, 10.403], [-1.308, 5.889, 10.385], [1.08, 4.729, 10.398], [-4.379, 11.843, 10.355], [-0.714, 0.811, 10.407], [0.543, 9.674, 10.425], [-2.01, 10.646, 10.514], [-2.083, 13.26, 10.901], [0.888, 7.192, 10.917], [-1.142, 3.318, 10.948], [-1.659, 8.294, 10.97], [-4.186, 9.372, 11.005], [-4.583, 14.3, 11.012], [-6.693, 10.273, 11.046], [-2.724, 6.185, 12.516], [1.883, 9.308, 12.577], [-0.626, 10.311, 12.597], [-5.672, 12.287, 12.6], [-5.164, 7.268, 12.591], [-7.682, 8.286, 12.629], [-0.112, 5.309, 12.624], [-3.109, 11.326, 12.657], [-3.383, 13.824, 13.294], [-0.391, 7.794, 13.281], [-5.435, 9.77, 13.315], [-2.405, 3.761, 13.289], [-2.919, 8.747, 13.326], [2.13, 6.788, 13.328], [0.078, 2.773, 13.36], [-0.901, 12.803, 13.367], [-3.919, 6.774, 14.879], [-1.905, 10.784, 14.924], [1.115, 4.774, 14.911], [3.115, 8.781, 14.909], [-6.416, 7.778, 14.995], [-4.426, 11.79, 14.997], [-1.421, 5.772, 14.959], [0.612, 9.783, 14.968], [-4.17, 9.265, 15.76], [-2.162, 13.277, 15.764], [0.846, 7.263, 15.757], [-1.184, 3.246, 15.748], [-1.638, 8.293, 15.751], [-3.653, 4.281, 15.76], [-4.652, 14.317, 15.761], [-6.673, 10.309, 15.77], [-5.16, 7.257, 17.305], [-3.164, 11.269, 17.314], [-0.16, 5.248, 17.294], [1.845, 9.266, 17.31], [-2.63, 6.285, 17.318], [-0.637, 10.296, 17.321], [-5.655, 12.309, 17.313], [-7.665, 8.299, 17.318], [-0.391, 7.77, 18.093], [-2.406, 3.754, 18.094], [-3.404, 13.801, 18.09], [-5.407, 9.782, 18.097], [-2.909, 8.779, 18.158], [-0.906, 12.779, 18.159], [2.109, 6.781, 18.151], [0.101, 2.772, 18.174]]}}], "notes_on_the_results": {"notes": ["the search could add or remove atoms at the chemical potentials given, as if from a reservoir, and the interface energy includes what that gained; had the two crystals been their only source, with pure elements left over, the same cells would give 1.58 J/m², or less if those elements reacted in turn"]}, "run_times": ["structure search with the learned potential PET-MAD, 4 runs (160 to 186 atoms): 542 to 760 s each on 16 vCPUs (Intel Xeon).", "r²SCAN relaxation in our DFT code, 2 runs (174 to 186 atoms): 228 to 252 s each on 16 vCPUs (AMD EPYC).", "r²SCAN single point in our DFT code (186 atoms): 354 s on 60 vCPUs (AMD EPYC).", "r²SCAN single point in our DFT code (174 atoms): 468 s on 60 vCPUs (Intel Xeon)."]}